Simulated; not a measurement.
{"formula": "BaSrMgSi2O7", "space_group": "P2_1", "property": "point defect", "of": {"defect": "La on Sr's site"}, "method": {"name": "HSE06 supercell at one k-point, with the atoms held where r²SCAN left them after a search in PBEsol, and corrected for its size", "program": "VASP 6.6.1, with our DFT code for the band gap and the permittivities, and pydefect 0.10.1 for the correction"}, "notes": ["Charges from +1 to −1 were calculated, in a supercell of 48 atoms whose images lie 9.6 Å apart. There, at one mean-value k-point, away from Γ, VASP relaxed eleven defect structures with PBEsol, and then, with r²SCAN, the best at each charge that the defect held. A relaxation stops, often at its first step in the second functional, once it is predicted to gain under 4 meV more in the first or 8 meV in the second, and that gain is counted. One that runs out of steps may have up to 50 meV left. The size correction (after Kumagai and Oba) uses a static permittivity of 7.1 to 8.4 by axis.", "Only the nearest neighbours are listed, so longer bonds may be left out.", "The remaining notes are on the crystal's structure and ground state.", "The gap in r²SCAN is typically 20 to 30% too narrow, by our tests."], "caution": "Some of these results are doubtful; see the notes after them.", "structure": {"cell": {"a": 5.275, "b": 8.122, "c": 8.126, "beta": 90.91}, "sites": [["Ba", "2a", 0.0131, 0, 0.0881], ["Sr", "2a", 0.0042, 0.6662, 0.4162], ["Mg", "2a", 0.4979, 0.8335, 0.747], ["Si", "2a", 0.4446, 0.4708, 0.6016], ["Si", "2a", 0.4562, 0.1952, 0.8767], ["O", "2a", 0.2397, 0.6911, 0.1273], ["O", "2a", 0.2513, 0.9727, 0.4045], ["O", "2a", 0.2953, 0.4111, 0.4347], ["O", "2a", 0.3109, 0.0274, 0.8189], ["O", "2a", 0.3122, 0.642, 0.6613], ["O", "2a", 0.3357, 0.2551, 0.0503], ["O", "2a", 0.3492, 0.3333, 0.7404]], "relaxed_in": "r²SCAN", "starting_structure": "a calculated one from the Materials Project"}, "values": {"host_band_gap_eV": 6.3, "stable_charges": null, "transition_levels": [{"charges": "+1/0", "above_valence_band_eV": null, "below_conduction_band_eV": null}]}, "ground_state": {"method": "r²SCAN", "program": "our DFT code", "energy_above_hull_meV_per_atom": 1, "magnetic_order": "none"}, "notes_on_the_results": {"notes": ["VASP then ran HSE06 on two of the defect's structures and on the perfect cell, with the atoms held. Those are the states that were stable in r²SCAN or might become so, with any other spin that lay lowest in PBEsol but that neither of the two could hold, and the hybrid hasn't tested any other charge. The valence-band top is the perfect cell's highest level, moved by r²SCAN's step from its k-point to the true top, and the gap of 6.3 eV is HSE06's by our DFT code.", "The study in r²SCAN has these doubts. At a charge of 0 the electron settles on La, whose empty 4f levels r²SCAN puts too low, so that charge's energy and levels aren't settled. The hybrid ran only on its structures, so a level beside a charge of 0 isn't settled here either.", "As the Fermi level rises through the gap, the defect's charge seems to go from +1 to 0. (+1/0) isn't settled: at a charge of 0, the study in r²SCAN, with self-interaction taken out, traps its electron, and the hybrid binds it less than that study does, and by under 0.6 eV if at all, on a structure from that study. It isn't known whether the defect can turn negative.", "Counting from the valence-band top, the study from r²SCAN's energies, in the same gap, has (+1/0) at 4.84 eV. That study's energy at a charge of 0 isn't plain r²SCAN's, whose self-interaction tends to spread a carrier. The trapped electron's energy is taken from its orbital, as calculated in the same structure without that carrier. Not all of that study's levels are settled.", "At a charge of +1, it has 8 O at 2.45 to 2.72 Å, where Sr had 8 O at 2.54 to 2.83 Å.", "With self-interaction taken out, the study in r²SCAN traps an electron 1.46 eV from the conduction-band bottom, at a charge of 0. Methods can differ by half an eV or more on such a carrier, even on one structure.", "Where La has a partly filled d or f shell, its levels are less sure, since its structures and spins come from semilocal functionals, and a hybrid too can misplace such a shell. At a charge of −1 the extra electrons spread widely from each of the search's usual starting structures that settled in PBEsol, whose conduction band lies too low. So four distorted starting structures were relaxed again at a k-point where that band lies 0.82 eV higher. The lowest structure that kept those electrons localised was relaxed in r²SCAN at the usual k-point, and kept them there too.", "These further numbers aren't settled. A state at a charge of 0 isn't counted, since a carrier is bound less than in r²SCAN with its self-interaction taken out. If it is counted, then by HSE06's own states, at +1 and 0, (+1/0) lies 0.22 eV inside the conduction band.", "No starting structure put a second electron into the first one's distortion, so a state with two may lie lower than any here, which would deepen its level or add one.", "HSE06 often makes so wide a gap too narrow, by a few tenths of an eV or, in the widest, by over 2 eV, so levels may lie further from one edge or both than is given, and one just inside the true gap may be missed."], "on_the_method": {"known_error": "Twenty donors' levels were 0.13 eV from measured ones on average, but the eight deeper than 0.1 eV were 0.3 off and the worst 1.2."}}, "run_times": {"this_property": ["Our DFT code, r²SCAN single point (24 atoms, 24 k-points): 21 s on 4 vCPUs (Intel Xeon).", "Our DFT code, HSE06 single point (24 atoms, 16 k-points): 82 s on 16 vCPUs (Intel Xeon).", "Our DFT code, r²SCAN single point with band energies (24 atoms, 54 k-points, bands at 4 k-points): 32 s on 4 vCPUs (Intel Xeon).", "Our DFT code, r²SCAN DFPT Γ-point phonons, permittivity and Born charges with their ground state (24 atoms, 24 k-points, further k-points of its own for the field's response): 59 s on 16 vCPUs (AMD EPYC).", "pydefect, finite-size charge corrections, 18 runs: 2 s each on 4 vCPUs, summing to 36 s.", "Its runs, timed or not, include those on the perfect crystal, and the semilocal search for the defect's structures."]}}